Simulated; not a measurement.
{"material": "WTe₂ on SnS", "family": "stacked monolayers of unlike semiconductors", "design": {"first": "SnS", "second": "WTe2"}, "what": "The band offsets of one monolayer on another. The barrier for an electron is the second sheet's conduction edge less the first's, and for a hole the first's valence edge less the second's. Where a sheet's two faces are of different elements, the one named last faces the other sheet. A polar sheet's free structure may be given either way up. No sheet's stability was tested. Structures are Cartesian, in Å.", "method": "Each free sheet is relaxed in r²SCAN+rVV10 within its structure type, after a rough relaxation in PBEsol. Its band edges against the vacuum are HSE06's, with r²SCAN's shift by spin–orbit coupling. A slightly strained common cell, relaxed in r²SCAN+rVV10, adds the dipole that joining makes. It stands for a twisted or incommensurate stack, on which the spacing and binding depend. The sheets' mixing of states and screening of each other are left out, as are excitons, and an alloy is one ordered cell. All is in VASP, without spin polarisation.", "check_against_measurements": {"summary": "No barrier for electrons was scored against a measurement in this family. Five between dichalcogenides of Mo, W or Pt were missed by 0.07 eV on average (Baranowski 2017, Li 2021, Catanzaro 2023, Zhao 2024, Zhang 2025). The one that was found for another sheet, from MoS₂ into BN, is converted from two measurements for holes that disagree (Xing 2020, Huberich 2026), and the calculation is 1.3 eV under their mean. The barrier for holes failed its check, mostly through doubtful measurements that it missed by up to 2.8 eV, as from WSe₂ into SnS₂ (Zribi 2019). It was 0.4 to 0.5 eV too small into BN from three dichalcogenides (Ulstrup 2019, Sushko 2020, Magorrian 2022), and 0.4 too large from MoSe₂ into PbI₂ (Xiao 2020). From WS₂ into GaS it is 0.97 eV, against 0.58 for stoichiometric GaS and 0.92 for a sulphur-poor film (Lu 2021). The least change below is a guess from those misses. No binding energy was checked.", "properties": {"barrier for electrons": {"bar": "unchecked", "least_change_taken_as_resolved": "0.6 eV"}}, "failed": {"barrier for holes": "an error in a change of 1.12 eV, against a bar of 0.35 and 1.07 for predicting no change, mostly through three doubtful measurements among nine"}}, "warnings": ["This is the prismatic form of WTe₂. The monolayer that is grown has the distorted 1T′ structure instead, with a far smaller gap (Tang et al., arXiv:1703.03151)."], "caution": "Some of these results are doubtful; see the notes after them.", "first": {"name": "SnS", "formula": "SnS", "structure_type": "puckered, like black phosphorus", "edges_against_the_facing_vacuum_eV": {"r2SCAN": {"valence": -4.925, "conduction": -3.03}, "HSE06": {"valence": -5.128, "conduction": -2.912}, "HSE06_with_spin_orbit_shift": {"valence": -5.123, "conduction": -2.997}}, "edges_in_this_cell's_zone": ["0.56 Å⁻¹ from Γ", "0.66 Å⁻¹ from Γ"], "gap_eV": 2.126, "least_direct_gap_eV": 2.324, "vacuum_rise_from_far_to_facing_side_eV": -0.0, "before_relaxing": {"symbols": ["Sn", "S", "Sn", "S"], "cell": [[4.026, 0.0, 0.0], [0.0, 4.4408, 0.0], [0.0, 0.0, 16.5864]], "positions": [[0.0, 0.177632, 9.5864], [2.013, 2.042768, 9.5864], [2.013, 2.398032, 7.0], [0.0, -0.177632, 7.0]]}, "relaxed": {"symbols": ["Sn", "S", "Sn", "S"], "cell": [[3.966142, 0.0, 0.0], [0.0, 4.347258, 0.0], [0.0, 0.0, 16.953471]], "positions": [[0.0, 0.215361, 9.953471], [1.983071, 1.958268, 9.53263], [1.983071, 2.38899, 7.0], [0.0, 4.131897, 7.420841]]}}, "second": {"name": "WTe2", "formula": "WTe2", "structure_type": "trigonal prisms, like MoS₂", "edges_against_the_facing_vacuum_eV": {"r2SCAN": {"valence": -4.834, "conduction": -3.668}, "HSE06": {"valence": -4.999, "conduction": -3.532}, "HSE06_with_spin_orbit_shift": {"valence": -4.718, "conduction": -3.578}}, "edges_in_this_cell's_zone": ["K", "K"], "gap_eV": 1.139, "least_direct_gap_eV": 1.139, "vacuum_rise_from_far_to_facing_side_eV": -0.0, "before_relaxing": {"symbols": ["Te", "W", "Te"], "cell": [[3.6025, 0.0, 0.0], [-1.80125, 3.119857, 0.0], [0.0, 0.0, 17.598054]], "positions": [[-0.0, 2.079904, 7.0], [0.0, 0.0, 8.799027], [-0.0, 2.079904, 10.598054]]}, "relaxed": {"symbols": ["Te", "W", "Te"], "cell": [[3.541878, 0.0, 0.0], [-1.770939, 3.067357, 0.0], [0.0, 0.0, 17.598324]], "positions": [[-0.0, 2.044904, 7.0], [-0.0, 0.0, 8.799162], [-0.0, 2.044904, 10.598324]]}}, "alignment": "type I, with both carriers lowest in WTe₂", "barriers_from_first_into_second_eV": {"electron": -0.681, "hole": -0.306}, "stack": {"principal_strains": [[0.007, -0.0116], [0.0121, -0.0068]], "spacing_A": 3.59, "rigid_binding_meV_per_A2": 19.23, "rise_of_second_sheet_by_the_dipole_eV": -0.1, "before_relaxing": {"symbols": ["Sn", "S", "Sn", "S", "Sn", "S", "Sn", "S", "Sn", "S", "Sn", "S", "Sn", "S", "Sn", "S", "Sn", "S", "Sn", "S", "Sn", "S", "Sn", "S", "Sn", "S", "Sn", "S", "Te", "W", "Te", "Te", "W", "Te", "Te", "W", "Te", "Te", "W", "Te", "Te", "W", "Te", "Te", "W", "Te", "Te", "W", "Te", "Te", "W", "Te", "Te", "W", "Te", "Te", "W", "Te", "Te", "W", "Te"], "cell": [[9.464122, 0.0, 0.0], [0.827653, 12.692221, 0.0], [0.0, 0.0, 24.520795]], "positions": [[4.960546, 10.789223, 9.953471], [5.745054, 8.249109, 9.53263], [6.135209, 8.069461, 7.0], [8.508207, 9.155696, 7.420841], [8.898362, 8.976048, 9.953471], [9.68287, 6.435934, 9.53263], [0.608904, 6.256287, 7.0], [2.981902, 7.342521, 7.420841], [3.372057, 7.162874, 9.953471], [4.156565, 4.62276, 9.53263], [4.54672, 4.443112, 7.0], [6.919718, 5.529347, 7.420841], [7.309873, 5.349699, 9.953471], [8.094381, 2.809585, 9.53263], [8.484536, 2.629938, 7.0], [1.393412, 3.716173, 7.420841], [1.783567, 3.536525, 9.953471], [2.568075, 0.996411, 9.53263], [2.95823, 0.816763, 7.0], [5.331228, 1.902998, 7.420841], [5.721383, 1.723351, 9.953471], [7.333544, 11.875457, 9.53263], [7.723699, 11.69581, 7.0], [9.269044, 0.089824, 7.420841], [1.02273, 12.602397, 9.953471], [1.807238, 10.062283, 9.53263], [2.197393, 9.882635, 7.0], [4.570391, 10.96887, 7.420841], [7.171183, 8.631481, 17.520795], [7.870168, 10.554544, 15.721633], [7.171183, 8.631481, 13.922471], [7.805834, 5.169966, 17.520795], [8.504819, 7.09303, 15.721633], [7.805834, 5.169966, 13.922471], [8.440485, 1.708452, 17.520795], [9.13947, 3.631515, 15.721633], [8.440485, 1.708452, 13.922471], [3.804925, 9.785319, 17.520795], [4.50391, 11.708383, 15.721633], [3.804925, 9.785319, 13.922471], [4.439577, 6.323805, 17.520795], [5.138561, 8.246868, 15.721633], [4.439577, 6.323805, 13.922471], [5.074228, 2.86229, 17.520795], [5.773213, 4.785353, 15.721633], [5.074228, 2.86229, 13.922471], [6.536532, 12.092996, 17.520795], [6.407864, 1.323838, 15.721633], [6.536532, 12.092996, 13.922471], [1.073319, 7.477643, 17.520795], [1.772304, 9.400706, 15.721633], [1.073319, 7.477643, 13.922471], [1.70797, 4.016128, 17.520795], [2.406955, 5.939191, 15.721633], [1.70797, 4.016128, 13.922471], [2.342622, 0.554613, 17.520795], [3.041606, 2.477677, 15.721633], [2.342622, 0.554613, 13.922471], [9.902789, 10.939158, 17.520795], [0.31, 0.17, 15.721633], [9.902789, 10.939158, 13.922471]]}, "relaxed": {"symbols": ["Sn", "S", "Sn", "S", "Sn", "S", "Sn", "S", "Sn", "S", "Sn", "S", "Sn", "S", "Sn", "S", "Sn", "S", "Sn", "S", "Sn", "S", "Sn", "S", "Sn", "S", "Sn", "S", "Te", "W", "Te", "Te", "W", "Te", "Te", "W", "Te", "Te", "W", "Te", "Te", "W", "Te", "Te", "W", "Te", "Te", "W", "Te", "Te", "W", "Te", "Te", "W", "Te", "Te", "W", "Te", "Te", "W", "Te"], "cell": [[9.464122, 0.0, 0.0], [0.827653, 12.692221, 0.0], [0.0, 0.0, 24.142655]], "positions": [[4.953378, 10.791755, 9.960505], [5.753106, 8.266759, 9.577243], [6.118841, 8.059881, 7.017349], [8.517086, 9.161479, 7.417832], [8.899488, 8.963596, 9.966177], [9.695491, 6.436243, 9.577452], [0.595197, 6.246556, 7.018949], [2.994312, 7.358204, 7.415205], [3.350827, 7.151239, 9.967281], [4.167075, 4.630655, 9.576648], [4.530576, 4.429754, 7.019253], [6.92921, 5.547082, 7.36977], [7.261593, 5.351937, 9.921111], [8.10436, 2.829783, 9.566956], [8.468325, 2.614114, 7.01501], [1.406992, 3.729524, 7.359333], [1.748468, 3.511653, 9.903288], [2.598012, 1.002327, 9.540721], [2.947324, 0.799544, 7.0], [5.344623, 1.918719, 7.407605], [5.709813, 1.691492, 9.949058], [7.371131, 11.871537, 9.553113], [7.714846, 11.677773, 7.011138], [9.283883, 0.107946, 7.428826], [1.017284, 12.60015, 9.973149], [1.834227, 10.082557, 9.579806], [2.184187, 9.869684, 7.023587], [4.583008, 10.981597, 7.413509], [7.167351, 8.637754, 17.130099], [7.872586, 10.553452, 15.325443], [7.158121, 8.627852, 13.533223], [7.811664, 5.17345, 17.138474], [8.515752, 7.09911, 15.337201], [7.819081, 5.161403, 13.564003], [8.433402, 1.695747, 17.135673], [9.148414, 3.616278, 15.351259], [8.437044, 1.711188, 13.524396], [3.797973, 9.78923, 17.129333], [4.504702, 11.704773, 15.324956], [3.793805, 9.775454, 13.536342], [4.441758, 6.327599, 17.142655], [5.141186, 8.243735, 15.33909], [4.44954, 6.320696, 13.541974], [5.074285, 2.857384, 17.135918], [5.782699, 4.785845, 15.348528], [5.067683, 2.876952, 13.544393], [6.530653, 12.093646, 17.120136], [6.414598, 1.325509, 15.32806], [6.529847, 12.095825, 13.52637], [1.068382, 7.484607, 17.139095], [1.771551, 9.397279, 15.334542], [1.070415, 7.48216, 13.528876], [1.713446, 4.020755, 17.136898], [2.420015, 5.956089, 15.343439], [1.709567, 4.027348, 13.568679], [2.334988, 0.547632, 17.125984], [3.049654, 2.472059, 15.340976], [2.33669, 0.55485, 13.525656], [9.895045, 10.941545, 17.124591], [0.30999, 0.169416, 15.32582], [9.898086, 10.935736, 13.529889]]}}, "notes_on_the_results": {"warnings": ["One barrier is too near zero for this method to settle the type of alignment."]}, "run_times": ["r²SCAN+rVV10 relaxation of a free sheet in VASP, on 8×8 k-points (4 atoms): 1,563 s on 16 vCPUs (AMD EPYC).", "r²SCAN and HSE06 bands of a free sheet in VASP, on 12×12 k-points (4 atoms): 526 s on 16 vCPUs (AMD EPYC).", "r²SCAN bands of a free sheet with spin–orbit coupling in VASP, on 36×36 k-points, 2 runs (3 to 4 atoms): 452 to 2,094 s each on 16 vCPUs (AMD EPYC).", "r²SCAN+rVV10 relaxation of a free sheet in VASP, on 9×9 k-points (3 atoms): 290 s on 16 vCPUs (Intel Xeon).", "r²SCAN and HSE06 bands of a free sheet in VASP, on 18×18 k-points (3 atoms): 364 s on 16 vCPUs (AMD EPYC).", "r²SCAN+rVV10 search for the stack's spacing in VASP, on 3×2 k-points (61 atoms): 3,070 s on 60 vCPUs (Intel Xeon).", "r²SCAN+rVV10 relaxation of the stack in VASP, on 3×2 k-points (61 atoms): 1,742 s on 60 vCPUs (AMD EPYC).", "r²SCAN+rVV10 energy and dipole of the stack in VASP, on 3×2 k-points (61 atoms): 506 s on 60 vCPUs (AMD EPYC).", "r²SCAN+rVV10 energy and dipole of the stack's lower sheet in VASP, on 3×2 k-points (28 atoms): 334 s on 60 vCPUs (AMD EPYC).", "r²SCAN+rVV10 energy and dipole of the stack's upper sheet in VASP, on 3×2 k-points (33 atoms): 800 s on 60 vCPUs (Intel Xeon)."]}